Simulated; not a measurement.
{"formula": "PbTaSe2", "space_group": "P-6m2", "property": "sound speeds, the Debye temperature, and rough estimates of the thermal conductivity", "method": {"name": "Christoffel's equation for sound, starting from the crystal as relaxed in LAK", "program": "VASP 6.6.1", "run_in": "LAK", "by_quantity": ["Debye temperature, longitudinal speed of sound, transverse speed of sound: LAK, from the elastic constants"], "in_general": "The elastic constants, from strained cells in the ground state's own method, give the speeds and the Debye temperature. Cahill's model gives the conductivity of a glass, and Slack's formula a rough one for the crystal, with no scattering calculated and the anharmonicity guessed from Poisson's ratio. In our test on 51 measured crystals, with r²SCAN's elastic constants, Slack's was typically off by a factor of 2.6, either way. The ground state's own program gives the stresses. Our own scripts fit the elastic constants to them, and apply the published formulas."}, "values": {"longitudinal_sound_speed_of_a_polycrystal_in_km/s": 3.22, "shear_sound_speed_of_a_polycrystal_in_km/s": 1.69, "Debye_mean_of_the_sound_speeds_in_km/s": 1.77, "highest_sound_speed_in_any_direction_in_km/s": 3.79, "lowest_sound_speed_in_any_direction_in_km/s": 1.01, "acoustic_impedance_of_a_polycrystal_in_MRayl": 28.1, "Debye_temperature_from_the_elastic_constants_in_K": 178, "least_lattice_thermal_conductivity_at_300_K_by_Cahill's_model_in_W/(m_K)": 0.41, "lattice_thermal_conductivity_at_300_K_by_Slack's_formula_in_W/(m_K)": null}, "structure": {"cell": {"a": 3.53, "c": 9.62}, "sites": [["Pb", "1a", 0, 0, 0], ["Ta", "1d", "1/3", "2/3", 0.5], ["Se", "2g", 0, 0, 0.3289]], "relaxed_in": "LAK", "starting_structure": "a measured one from the Crystallography Open Database"}, "notes_on_the_results": {"notes": ["Sound, from the elastic constants by VASP's LAK: in a polycrystal 3.22 km/s lengthwise and 1.69 in shear, from a bulk modulus of 57.6 GPa, a shear modulus of 24.8 GPa and a density of 8.73 g/cm³. Its acoustic impedance is 28.1 MRayl.", "The three waves' speeds in km/s are 3.79, 2.23 and 1.01 along a; 3.75, 1.01 and 1.01 along c. Over all directions they range from 1.01 to 3.79.", "Debye temperature: 178 K, from a mean speed of 1.77 km/s, which is over the single crystal's directions and weights the slowest waves most.", "Cahill's model gives 0.41 W/(m K) at 300 K for the conductivity that its lattice would have as a glass, which is roughly the least that it could have.", "In LAK it is a metal, whose electrons carry and scatter heat, so Slack's estimate is left out."]}, "run_times": {"this_calculation": ["The learned potential PET-OMat, finite-difference Hessian to precondition DFT's relaxation, 4 runs (4 atoms): 7 to 8 s each on 4 vCPUs (Intel Xeon), summing to 31 s.", "VASP, LAK relaxation in a fixed cell for the elastic constants, 2 runs (4 atoms, 3,528 k-points, spin-polarised, 3 steps): 10 to 12 min each on 16 vCPUs.", "VASP, LAK relaxation in a fixed cell for the elastic constants, 2 runs (4 atoms, 3,528 k-points, spin-polarised, 4 steps): 75 min to 2.1 h each on 32 vCPUs (AMD EPYC).", "Together these used 112 vCPU-hours."]}}